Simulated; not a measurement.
{"formula": "Te2Se", "space_group": "Pnnm", "property": "Bader charges", "method": {"name": "r²SCAN+rVV10, with Bader's analysis of the density", "program": "our DFT code", "known_error": "In our tests on over 100 crystals, our DFT code's and VASP's mean charges of an element differed by 0.01 e in the median, and by about 0.3 e at most, in perchlorates, where our DFT code's match a calculation with all the electrons."}, "notes": ["A Bader charge is not an oxidation state: in a salt it's usually smaller, and in an alloy it also counts how the atoms share the space.", "Our own script averages the atoms' charges, and gives any maximum of the density on a bond between two like atoms of a non-metal or metalloid to those atoms.", "The values leave out spin–orbit coupling.", "The remaining notes are on the crystal's structure and ground state.", "The ground state's two gaps alone don't show whether spin–orbit coupling has inverted the bands.", "With spin–orbit coupling a gap in r²SCAN+rVV10 is usually too narrow, unless the bands are inverted, so it needn't be nearer the real one than the gap without."], "caution": "The crystal's structure or ground state is in some doubt; see the notes after the results.", "structure": {"cell": {"a": 5.036, "b": 9.794, "c": 3.962}, "sites": [["Te", "4g", 0.1618, 0.3868, 0], ["Se", "2a", 0, 0, 0]], "relaxed_in": "r²SCAN+rVV10", "starting_structure": "a calculated one from the Alexandria database"}, "values": {"mean_charges_e": {"Te": 0.1, "Se": -0.2}, "mean_basin_volumes_Å3": {"Te": 35.4, "Se": 26.9}}, "ground_state": {"method": "r²SCAN+rVV10", "program": "our DFT code", "energy_above_hull_meV_per_atom": 112, "magnetic_order": "none"}, "notes_on_the_results": {"notes": ["The remaining notes are on the crystal's structure and ground state.", "The crystal lies 112 meV per atom above another structure of this formula, one from our own calculations in space group C2, whose strongest bonds, judged by their lengths, form chains.", "In r²SCAN+rVV10, a gap as narrow as this crystal's is often half the real one, or less."]}, "run_times": {"this_property": ["Our DFT code, r²SCAN+rVV10 single point with Bader charges (6 atoms, 210 k-points): 15 s on 4 vCPUs (AMD EPYC)."]}}